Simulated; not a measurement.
{"formula": "Ba2LaPdO6", "space_group": "Fm-3m", "property": "magnetic moments under pressure", "method": {"name": "r²SCAN, from cells of slightly less and more volume with the shape and atoms relaxed, at 0 K", "program": "dft", "known_error": "In our tests of r²SCAN on three strongly magnetic metals, the net moment's fall with pressure was within 12% of the measured one in two of them, but three times too small in YFe₂, and in 29 crystals whose d ln m/d ln V was 1 or more, another meta-GGA found no magnetic order in half, and typically differed by a factor of two in the rest."}, "notes": ["The remaining notes are on the crystal's structure and ground state.", "Without a U, r²SCAN can turn an insulating oxide or halide with moments into a metal.", "r²SCAN can give a metal moments that are too large, or that the real one lacks, and can choose the wrong order."], "caution": "The crystal's structure or ground state is in some doubt; see the notes after the results.", "values": {"log_moment_slope_with_log_volume": 0.18, "hydrostatic_bulk_modulus_GPa": 128}, "structure": {"cell": {"a": 8.561}, "sites": [["Ba", "8c", 0.25, 0.25, 0.25], ["La", "4a", 0, 0, 0], ["Pd", "4b", 0.5, 0.5, 0.5], ["O", "24e", 0.2702, 0, 0]], "relaxed_in": "r²SCAN", "starting_structure": "a calculated one from the Alexandria database"}, "ground_state": {"method": "r²SCAN", "program": "dft", "energy_above_hull_meV_per_atom": 58, "magnetic_order": "ferromagnetic"}, "notes_on_the_results": {"notes": ["With 2% less and more volume (steps of 0.02 in ln V), and the shape and atoms relaxed, in the same magnetic order, the pressure changes by +2.69 and −2.45 GPa, which is a bulk modulus of 128 GPa.", "The integral of the spin density's size, which is 0.11 μB per atom, changes by −0.34% when squeezed and by +0.36% when stretched, so d ln m/d ln V is 0.18. The net moment doesn't change.", "The remaining notes are on the crystal's structure and ground state.", "The Pd ions lie on a symmetry axis and, by a rough count from the net moment, may have their d level partly filled. Uniform strains that split it led to no clearly lower state, but no run started from a Jahn–Teller distortion that alternates from ion to ion. So r²SCAN could have missed a gap that needs such a distortion, or an order of the orbitals or charges."]}, "run_times": {"this_property": ["r²SCAN relaxation in a fixed cell, 3 runs (10 atoms, 8×8×8 k-mesh, spin-polarised): from 7 s (3 steps) to 15 s (1 step) on 16 vCPUs, summing to 31 s."]}}